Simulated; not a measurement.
{"step": "NH* + O* → OH* + N*", "face": "CoAl(110)", "about": "Part of a network of reactions for the thermal atomic layer deposition of CoAl on itself. The slab was cut from the crystal at rev-vdW-DF2's lattice (a = 2.839 Å), and is 6.2 Å thick, with its lowest 50% of atoms held and Al and Co outermost. It's the face that NiAl and RhAl have lowest in rev-vdW-DF2, and its surface energy is 5% above that of CoAl's own lowest, (210), at the middle of the film's range of chemical potentials. In rev-vdW-DF2's tests of this slab with Cl, CO and an adatom, a finer k-mesh than the energies' moved an energy of adsorption by up to 0.02 eV (0.8%), a wider cell (where the site was the same) by 0.006 eV (0.3%), and more held layers by 0.04 eV (1.9%), where the percentages are of those energies' mean size. The clean slab has no moment in rev-vdW-DF2, but r²SCAN+rVV10 has a magnetic state that is 41 meV an atom lower, which isn't used.", "method": "Plane-wave PAW DFT in our DFT code. rev-vdW-DF2 made the structures and vibrations, from starts that learned potentials proposed, and r²SCAN+rVV10, optB88-vdW and RPBE are single points on those structures. optB88-vdW is close kin to rev-vdW-DF2, so their agreement shows little, and RPBE has no dispersion, so it binds large fragments too weakly. A star marks what is adsorbed. Each fragment is alone in its cell on a clean face, where a film that grows is crowded and rough. Energies are electronic, with no zero-point energy unless they say so. The slab is Al32Co32, with its lowest 32 atoms held, in a cell of 0.91 nm² by 22.5 Å, with a dipole correction. Its k-mesh is 2×2 shifted for structures and 3×3 shifted for energies, which are extrapolated from a Gaussian smearing of 0.2 eV. Each energy had a search for lower electronic states. rev-vdW-DF2's also tested for a magnet, and the other methods have spin only where it found one. Wavenumbers are with the slab held still, so by the reduced mass the stretch of a bond to one of its atoms is too low, by up to about half where that atom is much the lighter. Reactants and products are each at their lowest found, and apart, from runs that aren't among those timed here. Atoms count as bonded within 1.22 times the sum of their covalent radii plus 0.1 Å, and hollows of different stacking aren't told apart.", "search": "The learned potential PET-MAD began 18 scans and 40 guesses with the bonds half made, and refined the lowest, which it also tried at 24 other places. Another learned potential climbed from 32 copies of the lowest tops. DFT tried 2 of the lowest paths, and a lower one may exist. Moves between sites and conformers are taken to be faster than the step. One calculator jumped between all these structures, which is the likely cause of any warning on its trajectory's energy.", "known_errors": ["Against 15 barriers of small molecules on Ru, Rh, Ir and NiAl, derived from measurements (three are those of functionals that match molecular beams, one of them RPBE), the mean absolute error was 0.41 eV (46% of the mean size) in rev-vdW-DF2, 0.50 (55%) in r²SCAN+rVV10, 0.35 (39%) in optB88-vdW and 0.16 (18%) in RPBE. On average rev-vdW-DF2 put the 7 from the gas 0.56 eV (77%) too low, the 5 splittings on the surface 0.29 eV (31%) too low and the 3 recombinations 0.28 eV (22%) too high. In rev-vdW-DF2, 29 differences between them of over 0.2 eV (0.87 on average) were 58% off, and 86% had the right sign. So rev-vdW-DF2 missed our pass mark (0.2 eV and 25%, with differences under 50% off and 85% right in sign). RPBE met it. Trends between faces are barely tested. No measured case had a halogen, a precursor or a large ligand, or was on Mo or a silicide.", "A random 162 steps were searched again on PET-MAD alone, about three times as hard and from another seed. In rev-vdW-DF2 its top was over 0.1 eV lower (about 14% of a typical barrier) in 24, and that much higher in 11. Only 10 of the lower ones were converged saddles that lead to the products, and those were at most 0.5 eV lower.", "As a test of the program alone, VASP made r²SCAN+rVV10 single points on the same structures for 1099 steps of smaller fragments without spin. Its barriers differed from our DFT code's by a mean 0.004 eV (0.6% of their mean size), and by at most 0.03."], "outcome": "The top is a saddle that was converged on DFT's forces, with a negative curvature along its mode. DFT relaxations from its two sides gave the structures before and after it. Those could stop at 0.05 eV/Å, so either may be a shelf and no true minimum.", "top_above_the_reactants_eV": {"rev-vdW-DF2": 1.42, "r²SCAN+rVV10": 1.54, "optB88-vdW": 1.49, "RPBE": 1.41, "range": "0.13 eV, 9% of their mean size (0.12 eV without RPBE)"}, "reaction_energy_eV": {"rev-vdW-DF2": 0.46, "r²SCAN+rVV10": 0.3, "optB88-vdW": 0.56, "RPBE": 0.59, "range": "0.29 eV, 61% of their mean size (0.26 eV without RPBE)", "signs": "agree"}, "rates": {"about": "By transition-state theory, at kT/h over the highest in free energy of the top and the two sides, with no tunnelling, diffusion or count of equivalent paths. Where two fragments meet, a constant is per site, and is to be multiplied by both coverages. The adsorbate's atoms vibrate harmonically on a rigid slab, with imaginary modes and those under 50 cm⁻¹ raised to that, which understates the entropy of what is loosely bound.", "°C": [200, 300, 400], "forward": {"rev-vdW-DF2_zero_point_change_to_the_top_eV": -0.13, "rev-vdW-DF2_prefactor_over_the_top_at_300_°C_per_s": "9.2e+12", "log10_rate_constant_per_s": {"rev-vdW-DF2": [-0.9, 1.6, 3.3], "r²SCAN+rVV10": [-2.1, 0.6, 2.5], "optB88-vdW": [-1.6, 1.0, 2.8], "RPBE": [-0.7, 1.7, 3.4], "range": [1.4, 1.1, 0.9], "range_without_RPBE": [1.2, 1.0, 0.8]}}, "backward": {"rev-vdW-DF2_zero_point_change_to_the_top_eV": -0.13, "rev-vdW-DF2_prefactor_over_the_top_at_300_°C_per_s": "5.4e+12", "log10_rate_constant_per_s": {"rev-vdW-DF2": [3.8, 5.4, 6.5], "r²SCAN+rVV10": [0.9, 3.0, 4.4], "optB88-vdW": [4.1, 5.7, 6.7], "RPBE": [5.3, 6.6, 7.6], "range": [4.4, 3.6, 3.2], "range_without_RPBE": [3.2, 2.7, 2.3]}}}, "in_rev-vdW-DF2": {"apart": {"NH*": "N to 1 Al and 2 Co", "O*": "O to 2 Al and 1 Co", "N*": "N to 3 Al and 2 Co", "OH*": "O to 1 Al and 2 Co"}, "along_the_path": {"before": {"eV_against_the_top_on_the_structures_mesh": -1.35, "parting_N1–H2_Å": 1.02, "forming_H2–O3_Å": 2.6, "bonded": "N to 1 Al and 2 Co; O to 2 Al and 1 Co"}, "top": {"eV_against_the_top_on_the_structures_mesh": 0.0, "parting_N1–H2_Å": 1.47, "forming_H2–O3_Å": 1.14, "bonded": "N to 1 Al and 2 Co; O to 2 Al and 1 Co"}, "after": {"eV_against_the_top_on_the_structures_mesh": -0.96, "parting_N1–H2_Å": 3.67, "forming_H2–O3_Å": 0.98, "bonded": "N to 3 Al and 2 Co; O to 2 Al and 1 Co"}}, "at_the_top": {"bonds_to_the_slab_Å": {"N1–Co(s)": [1.83, 1.91], "N1–Al(s)": [1.86], "O3–Al(s)": [1.89, 1.95], "O3–Co(s)": [2.11]}, "own_bonds_Å": {"H2–O3": 1.14}, "bader_charge_e": -2.3, "bader_charges_e": {"N1": -1.4, "H2": 0.56, "O3": -1.46}, "work_function_eV": {"clean": 5.0, "with_it": 5.05}, "d_band_centre_of_the_bonded_atoms_when_clean_eV": -0.72, "largest_move_of_a_slab_atom_Å": 0.29, "wavenumbers_cm-1": "1114i 289 332 430 444 482 637 1107 1589", "structure_Å": "N1 0.00 0.00 1.00; H2 0.47 -1.26 1.59; O3 0.90 -2.25 1.24; Al(s) -1.39 0.93 0.17; Co(s) -0.40 -1.43 -0.20; Co(s) 1.23 0.74 -0.13; Al(s) 2.21 -1.62 0.03; Al(s) 0.47 -3.79 0.13"}}, "run_times": ["a search for a fragment's poses with the learned potential PET-MAD (66 atoms): 89 s on 16 vCPUs (AMD EPYC).", "a search for a step's saddles with the learned potential PET-MAD (67 atoms): 734 s on 16 vCPUs (AMD EPYC).", "rev-vdW-DF2 search for a saddle and its ends in our DFT code, with the learned potential PET-MAD choosing the steps (67 atoms): 464 s on 16 vCPUs (AMD EPYC).", "rev-vdW-DF2 relaxation of a slab in our DFT code (64 atoms): 17 s on 16 vCPUs (AMD EPYC).", "rev-vdW-DF2 single point on a slab in our DFT code, with a search for lower electronic states, 3 runs (64 to 67 atoms): 11 to 711 s each on 16 vCPUs (AMD EPYC).", "r²SCAN+rVV10 single point on a slab in our DFT code, with a search for lower electronic states, 2 runs (64 to 67 atoms): 62 to 133 s each on 16 vCPUs (AMD EPYC).", "optB88-vdW single point on a slab in our DFT code, with a search for lower electronic states, 2 runs (64 to 67 atoms): 23 to 73 s each on 16 vCPUs (AMD EPYC).", "RPBE single point on a slab in our DFT code, with a search for lower electronic states, 2 runs (64 to 67 atoms): 15 to 28 s each on 16 vCPUs (AMD EPYC).", "searches for saddles and their ends with a learned potential, and not DFT (67 atoms): 13 s on one shared H100.", "rev-vdW-DF2 force constants of an adsorbate by finite differences in our DFT code (67 atoms): 258 s on 16 vCPUs (AMD EPYC)."]}